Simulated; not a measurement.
{"formula": "Cu15AuZn4", "space_group": "P4/mmm", "property": "optical response and colour of a metal", "method": {"name": "r²SCAN", "program": "dft", "known_error": "In our tests on 21 metals, its reflectance near 633 nm missed the measured one by 4 percentage points in the median, but by 19 to 28 in copper, TiN and AuAl₂, and in an earlier test by 38 in VN."}, "notes": ["The spectrum is that of independent particles, without local fields or spin–orbit coupling. The free electrons' damping isn't calculated, but taken as 0.1 eV. The transitions between bands are smeared by 0.1 eV, and their lifetimes, which would smooth peaks and dips, are left out.", "A reflectance is a flat surface's at normal incidence, and the colour is that of its mirror reflection in daylight. They and ε are means over polarisations. The film is free-standing and has that mean ε, and the sunlight is AM1.5G. The sphere is far smaller than the wavelength, and a value for a range is a mean over photon energy.", "r²SCAN puts the filled d bands of Cu too high, so any transitions from them begin too low, in a true metal by some tenths of an eV.", "The lowest plasmon is taken as the first energy at which ε₁ rises through zero with an ε₂ under 2, or under 5 if that zero is sharp. The strongest peak of energy loss can lie far higher. Over 8 eV ε₁ often grazes zero, so the plasmon can be many eV wide, and another zero could have counted. Its energy hasn't been tested against measurement."], "structure": {"cell": {"a": 3.656, "c": 18.172}, "sites": [["Cu", "1a", 0, 0, 0], ["Cu", "2e", 0, 0.5, 0.5], ["Cu", "2g", 0, 0, 0.2053], ["Cu", "2g", 0, 0, 0.4019], ["Cu", "4i", 0, 0.5, 0.1063], ["Cu", "4i", 0, 0.5, 0.3032], ["Au", "1c", 0.5, 0.5, 0], ["Zn", "2h", 0.5, 0.5, 0.2039], ["Zn", "2h", 0.5, 0.5, 0.4014]], "relaxed_in": "r²SCAN", "starting_structure": "a calculated one from the Alexandria database"}, "values": {"unscreened_plasma_energy_of_free_electrons_eV": 7.73, "least_unscreened_plasma_energy_over_polarisations_eV": 7.13, "polarisation_of_plasmon_and_onset": "across c", "lowest_plasmon_eV": 10.08, "interband_onset_eV": null, "reflectance_percent": {"450 nm": 55, "550 nm": 72, "633 nm": 85, "650 nm": 88}, "permittivity_at_633_nm": {"ε1": -14, "ε2": 4.7}, "interband_ε2": {"0.5 eV": 62, "0.75 eV": 20, "1 eV": 8.8, "1.25 eV": 5.0, "1.5 eV": 3.1, "2 eV": 4.4, "3 eV": 6.5, "5 eV": 6.1}, "plasmonic_quality_−ε1/ε2_at_633_nm": 2.9, "colour_CIELAB": {"L*": 88, "a*": 2, "b*": 15, "C*": 16}, "sunlight_absorbed_by_an_opaque_piece_percent": 17, "daylight_through_a_10_nm_film_percent": 46, "width_of_hyperbolic_range_eV": 0.0, "absorption_of_a_small_sphere_in_water_um2_per_um3": {"400 to 700 nm": 29, "700 to 1350 nm": 0.76}, "mean_interband_ε2_from_800_to_2500_nm": 14}, "ground_state": {"method": "r²SCAN", "program": "dft", "energy_above_hull_meV_per_atom": 5, "magnetic_order": "none"}, "notes_on_the_results": {"notes": ["The free electrons' plasma energy is 7.73 eV (8.0 across c and 7.1 along c). The plasmon is given for light polarised across c, where the crystal conducts best. With the transitions between bands, the lowest plasmon lies at 10.08 eV, where that polarisation's ε₁ rises through zero and ε₂, with the free electrons' part, is 1.9.", "Up to 8 eV, the mean ε₂ of the transitions between bands has a local peak of 7.9 at 3.6 eV. For light polarised across c, the ε₂ of the transitions between bands is already over 1 at 0.3 eV, the lowest energy that is looked at, so no onset is given. A clear window, in which it stays under 1 just above the plasmon, is looked for only where the plasmon lies under 5 eV.", "The absorption of a small sphere of it in water has no strong, clear peak between 0.5 and 5 eV, but rises to 85 μm² per μm³ by 5 eV. The sphere's plasmon needs ε₁ near −3.5 and a small ε₂."]}, "run_times": {"this_property": ["r²SCAN single point with independent-particle optics (20 atoms, 288 k-points, 262 bands, k·p interpolation between the k-points): 8.3 min on 4 vCPUs (Intel Xeon)."]}}